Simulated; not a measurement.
{"formula": "Mn3PtN", "space_group": "Pm-3m", "property": "surface energy and work function", "of": {"face": "(1 1 0)", "terminations": ["2 Mn, with MnPtN at 1.42 Å beneath it as cut", "MnPtN, with 2 Mn at 1.42 Å beneath it as cut"]}, "method": {"name": "r²SCAN on a slab", "program": "dft", "known_error": "In our r²SCAN tests on four faces of Fe and Ni, work functions were 0.25 to 1.0 eV too low, and Fe's mean surface energy matched measurement; other magnets' are untested."}, "notes": ["The slab was started in the crystal's magnetic order, and no other was tried at the face.", "The surface stress is rough: in our test on one face of a metal, it went from 0.8 to 1.9 N/m with the mesh and the thickness.", "The moments are sizes, for each element's outermost atoms, however deep those lie. Each is within a sphere whose radius is about 0.4 of its atom's shortest bond, so a change in that bond at the face changes the value by that alone.", "The cut breaks 26.9 Mn–Mn (2.77 to 2.85 Å), 26.9 Mn–Pt (2.77 to 2.85 Å) and 9.0 Mn–N (2.02 Å) bonds per nm², for the two new faces together.", "The slab's two sides differ, so its energy and stress are their means, and any pair of numbers is in the order of the terminations.", "The slab is bare and stoichiometric. A learned potential (PET-OMat) chose its cut and starting positions, from which r²SCAN relaxed it, with its middle held. A reconstruction may have been missed, and no other thickness was tried.", "The values leave out spin–orbit coupling.", "The remaining notes are on the crystal's structure and ground state.", "r²SCAN can give a metal moments that are too large, or that the real one lacks, and can choose the wrong order.", "r²SCAN's large moments on Mn made several metals' volumes over 5% too large in our tests."], "caution": "The crystal's structure or ground state is in some doubt; see the notes after the results.", "values": {"mean_surface_energy_J_per_m2": 1.85, "work_function_eV": [3.5, 4.36], "mean_tensile_surface_stress_averaged_over_directions_N_per_m": 1.2, "outer_atoms_move_out_from_slab_middle_A": [{"Mn": -0.07}, {"Mn": 0.1, "Pt": -0.28, "N": -0.05}], "moment_within_spheres_of_topmost_atoms_μB": [{"Mn": 3.69}, {"Mn": 3.41}], "their_moment_within_spheres_in_the_crystal_μB": [{"Mn": 3.39}, {"Mn": 3.15}]}, "structure": {"cell": {"a": 3.99}, "sites": [["Mn", "3c", 0, 0.5, 0.5], ["Pt", "1a", 0, 0, 0], ["N", "1b", 0.5, 0.5, 0.5]], "relaxed_in": "r²SCAN", "starting_structure": "a measured one from the Crystallography Open Database", "slab": {"atoms": 40, "thickness_A": 11.4, "surface_cell": {"a": 5.7, "b": 7.82, "gamma": 90.0}}}, "ground_state": {"method": "r²SCAN", "program": "dft", "energy_above_hull_meV_per_atom": 0, "magnetic_order": "antiferromagnetic"}, "notes_on_the_results": {"notes": ["Another cut of this face gives 1.67 J/m².", "The remaining notes are on the crystal's structure and ground state.", "In its magnetic order, a distortion strains the crystal by up to 2.1% and shifts atoms by up to 0.03 Å, which is averaged out in the structure that is given."]}, "run_times": {"this_property": ["The learned potential PET-OMat, first guess at the structure, which DFT may not use (10 atoms): 13 s on 4 vCPUs (AMD EPYC).", "The learned potential PET-OMat, screening and relaxations of candidate slabs, 3 runs (at most 96 atoms): from 28 s (1 face) to 2.1 min (7 faces) on 16 vCPUs, summing to 3.4 min.", "r²SCAN relaxation in a fixed cell, 6 runs (spin-polarised, cell with vacuum): from 27 s (20 atoms, 81 k-points, 4 steps) to 4.2 min (50 atoms, 28 k-points, 6 steps) on 16 vCPUs (AMD EPYC), summing to 14 min.", "r²SCAN single point, 9 runs (spin-polarised): from 18 s (10 atoms, 1,764 k-points) to 4.8 min (50 atoms, 60 k-points, cell with vacuum) on 16 vCPUs (AMD EPYC), summing to 16 min.", "Together these used 8.8 vCPU-hours.", "These runs were for 6 cuts of its faces together."]}}